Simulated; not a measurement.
{"formula": "C17H17BrClNO3", "space_group": "P-1", "property": "relaxed structure and formation energy", "method": {"name": "r²SCAN+rVV10", "program": "dft", "known_error": "On molecular and organic crystals with hydrogen in our tests, none with a Hubbard U, it put 14 formation energies 0.1 eV per atom below their measured enthalpies, and made volumes 5% too small, on average. Its competing phases and elements may have used any of our builds. Put on one zero, their energies agreed within 0.13 meV per atom in nine of ten, but about one magnetic run in fifty ended in another state."}, "notes": ["The hull is built from a list of measured and predicted phases of these elements, in the same method. Most of those were relaxed by a learned potential and then loosely by DFT, which in a few left the potential's cell as it was.", "The formation energy leaves out zero-point energy, which matters with so much hydrogen, and in our tests those of compounds rich in N–H bonds lay 0.06 to 0.19 eV per atom below their measured enthalpies.", "The cohesive energy is relative to free atoms, and not to free molecules.", "An organic compound can lie far above the hull and still keep, since its bonds change only over high barriers.", "The groups are judged by their atoms' distances, and leave out bonds to metals.", "A label such as C1 counts that element's sites, in the structure's order.", "The formation energy is relative to graphite, H₂ molecules, O₂ molecules, N₂ molecules, solid Br₂ and Cl₂ molecules.", "Our list of phases has no other structure of this formula, so none was compared.", "In a crystal of molecules, the gap in r²SCAN+rVV10 was typically 35 to 45% narrower than by G₀W₀ in our tests."], "values": {"formation_energy_eV_per_atom": -0.191, "energy_above_hull_meV_per_atom": 232, "cohesive_energy_eV_per_atom": 4.86, "band_gap_eV": 2.93, "gap_is_direct": false, "least_direct_gap_eV": 2.95, "density_g_per_cm3": 1.66, "volume_Å3_per_atom": 9.99, "magnetic_order": "none", "covalent_groups_of_non_metals_per_formula_unit": {"C17H17BrClNO3": 1}, "dimensions_of_bonding": 0, "is_polar": false, "nearest_neighbours_Å": {"H–O": 0.97, "H–N": 1.01, "C–H": 1.08, "C–O": 1.21, "C–C": 1.38, "C–N": 1.38, "C–Cl": 1.75, "C–Br": 1.9}, "neighbours": {"C1": "3 H at 1.09 Å and 1 C at 1.51 Å", "C2, C5, C6, C9, C10, C12, C13 and C16": "1 H at 1.08 to 1.09 Å and 2 C at 1.38 to 1.40 Å (C–C–C 119 to 121°)", "C3": "2 H at 1.09 Å (110° apart), 1 O at 1.46 Å and 1 C at 1.51 Å (O–C–C 110°)", "C4": "2 C at 1.39 Å (121° apart) and 1 Cl at 1.75 Å", "C7": "1 N at 1.38 Å and 2 C at 1.40 Å", "C8": "2 O at 1.21 and 1.32 Å (126° apart) and 1 C at 1.52 Å", "C11": "1 H at 1.09 Å, 1 N at 1.45 Å and 2 C at 1.51 and 1.54 Å", "C14": "2 C at 1.39 Å (122° apart) and 1 Br at 1.90 Å", "C15": "1 H at 1.10 Å, 1 O at 1.41 Å and 2 C at 1.52 and 1.54 Å", "C17": "3 C (2 at 1.39 and 1 at 1.51 Å)", "H1, H2, H3, H4, H5, H6, H7, H8, H9, H10, H11, H12, H13, H16 and H17": "1 C at 1.08 to 1.10 Å", "H14": "1 O at 0.97 Å, facing 1 O at 2.01 Å (O–H···O 120°)", "H15": "1 N at 1.01 Å, facing 1 O at 2.11 Å (N–H···O 143°)", "O1": "2 C at 1.32 and 1.46 Å (116° apart)", "O2": "1 C at 1.21 Å", "O3": "1 H at 0.97 Å and 1 C at 1.41 Å", "N": "1 H at 1.01 Å and 2 C at 1.38 and 1.45 Å (C–N–C 122°)", "Br": "1 C at 1.90 Å", "Cl": "1 C at 1.75 Å"}, "lowest_mixture_of_other_formulas": [{"formula": "C", "share_of_atoms": 0.388}, {"formula": "(H3O)Cl·2H2O", "space_group": "Cc", "share_of_atoms": 0.275, "formation_energy_eV_per_atom": -1.036, "structure_is_from": "the Materials Project"}, {"formula": "CH4", "space_group": "I-43m", "share_of_atoms": 0.188, "formation_energy_eV_per_atom": -0.258, "structure_is_from": "the Materials Project"}, {"formula": "NH4Br", "space_group": "P-43m", "share_of_atoms": 0.15, "formation_energy_eV_per_atom": -0.6, "structure_is_from": "the Materials Project"}], "energy_above_that_mixture_meV_per_atom": 232}, "structure": {"cell": {"a": 8.66, "b": 9.673, "c": 10.779, "alpha": 83.92, "beta": 76.06, "gamma": 65.79}, "sites": [["C", "2i", -0.0174, 0.3246, 0.4838], ["C", "2i", 0.0393, 0.7329, 1.0006], ["C", "2i", 0.0455, 0.7961, 0.4248], ["C", "2i", 0.1116, 0.5937, 0.0593], ["C", "2i", 0.1261, 0.7637, 0.8818], ["C", "2i", 0.2713, 0.4859, 1.0016], ["C", "2i", 0.2847, 0.6547, 0.8198], ["C", "2i", 0.3272, 0.7572, 0.4429], ["C", "2i", 0.3188, 0.1213, 0.1975], ["C", "2i", 0.3571, 0.5168, 0.8832], ["C", "2i", 0.3554, 0.8255, 0.65], ["C", "2i", 0.3567, 0.0491, 0.7493], ["C", "2i", 0.3972, 0.1878, 0.2562], ["C", "2i", 0.4049, 0.9686, 0.1663], ["C", "2i", 0.4315, 0.812, 0.5049], ["C", "2i", 0.4328, 0.118, 0.8083], ["C", "2i", 0.4402, 0.8966, 0.7162], ["H", "2i", 0.0732, 0.1022, 0.5698], ["H", "2i", 0.0843, 0.182, 0.9538], ["H", "2i", 0.0138, 0.2874, 0.3854], ["H", "2i", 0.092, 0.3438, 0.4996], ["H", "2i", 0.0669, 0.8734, 0.8381], ["H", "2i", 0.132, 0.5692, 0.5027], ["H", "2i", 0.0995, 0.7569, 0.3264], ["H", "2i", 0.1929, 0.1878, 0.1756], ["H", "2i", 0.2186, 0.9011, 0.6612], ["H", "2i", 0.2304, 0.1172, 0.7283], ["H", "2i", 0.3301, 0.3787, 0.0488], ["H", "2i", 0.3301, 0.3069, 0.2808], ["H", "2i", 0.3662, 0.2368, 0.8335], ["H", "2i", 0.3892, 0.3691, 0.5749], ["H", "2i", 0.4851, 0.5922, 0.6658], ["H", "2i", 0.4202, 0.9245, 0.4659], ["H", "2i", 0.4826, 0.4334, 0.8387], ["O", "2i", 0.162, 0.8501, 0.4627], ["O", "2i", 0.3929, 0.6394, 0.3837], ["O", "2i", 0.394, 0.2917, 0.5214], ["N", "2i", 0.3679, 0.6765, 0.6972], ["Br", "2i", 0.2974, 0.8777, 0.0855], ["Cl", "2i", 0.0027, 0.5536, 0.208]], "relaxed_in": "r²SCAN+rVV10", "before_relaxation": {"source": "a measured one from the Crystallography Open Database", "space_group": "P-1", "cell": {"a": 8.887, "b": 9.666, "c": 11.175, "alpha": 84.79, "beta": 76.14, "gamma": 67.11}, "sites": [["C", "2i", 0.0062, 0.2932, 0.4872], ["C", "2i", 0.0457, 0.7337, 0.9941], ["C", "2i", 0.061, 0.794, 0.4217], ["C", "2i", 0.1158, 0.6012, 0.0519], ["C", "2i", 0.1276, 0.7617, 0.8785], ["C", "2i", 0.2686, 0.4959, 0.997], ["C", "2i", 0.28, 0.6559, 0.8191], ["C", "2i", 0.3305, 0.7491, 0.4519], ["C", "2i", 0.3326, 0.122, 0.1957], ["C", "2i", 0.3502, 0.5241, 0.8821], ["C", "2i", 0.3539, 0.8219, 0.6532], ["C", "2i", 0.362, 0.0442, 0.7479], ["C", "2i", 0.4092, 0.1891, 0.2523], ["C", "2i", 0.4102, 0.971, 0.1683], ["C", "2i", 0.4294, 0.8063, 0.5133], ["C", "2i", 0.437, 0.1132, 0.805], ["C", "2i", 0.4375, 0.8933, 0.7181], ["H", "2i", 0.03, 0.1188, 0.5989], ["H", "2i", 0.0567, 0.1951, 0.9676], ["H", "2i", 0.0673, 0.2338, 0.4141], ["H", "2i", 0.0801, 0.3238, 0.5185], ["H", "2i", 0.0802, 0.8526, 0.8399], ["H", "2i", 0.0836, 0.6195, 0.5322], ["H", "2i", 0.1212, 0.7344, 0.3474], ["H", "2i", 0.2298, 0.1782, 0.1763], ["H", "2i", 0.2355, 0.8885, 0.6648], ["H", "2i", 0.2587, 0.1007, 0.7293], ["H", "2i", 0.3163, 0.4065, 0.0373], ["H", "2i", 0.3572, 0.2911, 0.2708], ["H", "2i", 0.3846, 0.2148, 0.825], ["H", "2i", 0.404, 0.363, 0.538], ["H", "2i", 0.4153, 0.5983, 0.6516], ["H", "2i", 0.4229, 0.9051, 0.4795], ["H", "2i", 0.4543, 0.4536, 0.8457], ["O", "2i", 0.1738, 0.8426, 0.4658], ["O", "2i", 0.3902, 0.633, 0.3961], ["O", "2i", 0.4018, 0.2934, 0.5108], ["N", "2i", 0.3605, 0.6752, 0.6993], ["Br", "2i", 0.3049, 0.8789, 0.0903], ["Cl", "2i", 0.0113, 0.564, 0.1972]]}}, "measured": ["The calculation began from the structure of COD 7150776 (Guo et al., Organic & Biomolecular Chemistry, 2009, doi:10.1039/b915013g)."], "notes_on_the_results": {"notes": ["DFT reaches this structure both by itself and after a learned potential has taken the relaxation's first steps. No distortion of lower symmetry was looked for, except any that an order of spins or orbitals brings, so the crystal may be unstable against one.", "Its volume ends 7% smaller than in the measured structure from which it began. The calculation leaves out thermal and zero-point expansion.", "The strongest bonds, judged by their lengths, form separate C₁₇H₁₇O₃NBrCl groups, and the shortest contact between those is H–O at 2.11 Å. Between atoms other than H it is O–N at 2.98 Å.", "No moments survive from a start with parallel spins.", "The band gap is indirect, from the zone-boundary point k = (0.5, 0.5, 0.5) to the zone-boundary point k = (0, 0, 0.5). The least direct gap lies at the zone-boundary point k = (0, 0, 0.5). Here k is in the reciprocal axes of the conventional cell."]}, "run_times": {"relaxation_and_ground_state": ["The learned potential PET-MAD, first guess at the structure, which DFT may not use (80 atoms): 66 s on 4 vCPUs (AMD EPYC).", "r²SCAN+rVV10 single point, 2 runs (80 atoms, 12 k-points, spin-polarised): 27 to 30 s each on 16 vCPUs (Intel Xeon).", "r²SCAN+rVV10 relaxation, 3 runs (80 atoms): from 21 s (60 k-points, 2 steps) to 47 s (12 k-points, 16 steps) on 16 vCPUs (AMD EPYC), summing to 1.7 min.", "r²SCAN+rVV10 single point with band energies, 2 runs (80 atoms, 18 k-points): 22 s (bands at 45 k-points) and 27 s (bands at 66 k-points) on 16 vCPUs (AMD EPYC).", "Together these used 60 vCPU-minutes."]}}